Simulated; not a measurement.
{"formula": "Zr4FeN2", "space_group": "Cmcm", "property": "relaxed structure and formation energy", "method": {"name": "r²SCAN", "program": "dft", "known_error": "On magnetic metals in our tests, it missed measured formation enthalpies by 0.08 eV per atom and volumes by 2% on average. Its competing phases and elements may have used any of our builds. Put on one zero, their energies agreed within 0.13 meV per atom in nine of ten, but about one magnetic run in fifty ended in another state."}, "notes": ["A learned potential took the relaxation's first steps, and DFT finished it. No distortion of lower symmetry was looked for, except any that an order of spins or orbitals brings, so the crystal may be unstable against one.", "The hull is built from a list of measured and predicted phases of these elements, in the same method. Most of those were relaxed by a learned potential and then loosely by DFT, which in a few left the potential's cell as it was.", "In our tests the cohesive energies of 22 transition metals missed by 0.4 eV per atom on average, and a compound carries its elements' errors in proportion.", "The states at the Fermi level are averaged over about 0.1 eV.", "A label such as Zr1 counts that element's sites, in the structure's order.", "Our list of phases has no other structure of this formula, so none was compared.", "r²SCAN can give a metal moments that are too large, or that the real one lacks, and can choose the wrong order."], "values": {"formation_energy_eV_per_atom": -1.163, "energy_above_hull_meV_per_atom": 46, "cohesive_energy_eV_per_atom": 6.45, "band_gap_eV": 0.0, "states_at_fermi_level_per_eV_per_atom": 0.42, "unenhanced_sommerfeld_coefficient_mJ_per_K2_per_mol_of_atoms": 0.98, "density_g_per_cm3": 7.03, "volume_Å3_per_atom": 15.13, "magnetic_order": "antiferromagnetic", "kind_of_order_is_decided_in_this_method": true, "net_moment_μB_per_formula_unit": 0.0, "dimensions_of_bonding": 3, "is_polar": false, "nearest_neighbours_Å": {"Zr–N": 2.25, "Zr–Fe": 2.55}, "neighbours": {"Zr1": "4 N at 2.31 Å, 2 Fe at 3.15 Å and 12 Zr (2 at 3.24, 6 at 3.30 and 4 at 3.43 Å)", "Zr2": "2 N at 2.35 Å, 2 Fe at 2.55 Å and 10 Zr (4 at 3.20, 2 at 3.30 and 4 at 3.43 Å)", "Zr3": "3 N (1 at 2.25 and 2 at 2.31 Å), 2 Fe at 2.67 Å and 10 Zr at 3.10 to 3.30 Å", "Fe": "8 Zr (2 at 2.55, 4 at 2.67 and 2 at 3.15 Å)", "N": "6 Zr (1 at 2.25, 4 at 2.31 and 1 at 2.35 Å) [NZr₆ octahedron, angles 86 to 95°]"}, "shortest_distances_of_other_pairs_Å": {"Fe–Fe": 3.3}, "lowest_mixture_of_other_formulas": [{"formula": "Zr2N", "space_group": "P4_2/mnm", "share_of_atoms": 0.643, "formation_energy_eV_per_atom": -1.38, "structure_is_from": "the Materials Project"}, {"formula": "ZrFe2", "space_group": "Fd-3m", "share_of_atoms": 0.214, "formation_energy_eV_per_atom": -0.199, "structure_is_from": "the Materials Project"}, {"formula": "ZrN", "space_group": "P6_3/mmc", "share_of_atoms": 0.143, "formation_energy_eV_per_atom": -1.953, "structure_is_from": "our own calculations"}], "energy_above_that_mixture_meV_per_atom": 46}, "structure": {"cell": {"a": 3.3, "b": 11.034, "c": 11.639}, "sites": [["Zr", "4a", 0, 0, 0], ["Zr", "4c", 0, 0.4321, 0.25], ["Zr", "8f", 0, 0.2691, 0.6113], ["Fe", "4c", 0, 0.1088, 0.25], ["N", "8f", 0, 0.3668, 0.0582]], "relaxed_in": "r²SCAN", "before_relaxation": {"source": "a calculated one from the Alexandria database", "space_group": "Cmcm", "cell": {"a": 3.287, "b": 11.065, "c": 11.716}, "sites": [["Zr", "4a", 0, 0, 0], ["Zr", "4c", 0, 0.4355, 0.25], ["Zr", "8f", 0, 0.27, 0.6114], ["Fe", "4c", 0, 0.1106, 0.25], ["N", "8f", 0, 0.3668, 0.0593]]}}, "notes_on_the_results": {"notes": ["Through its 4 N, Zr1 shares edges with 4 Zr, and corners with 12 Zr (Zr–N–Zr 93 to 178°). Through its 2 N, Zr2 shares corners with 10 Zr (Zr–N–Zr 87 to 169°). Through its 3 N, Zr3 shares edges with 3 Zr, and corners with 9 Zr (Zr–N–Zr 87 to 178°). That count leaves out Fe.", "The formation energy is relative to ω-Zr (lower in r²SCAN than its usual form), ferromagnetic bcc Fe and N₂ molecules.", "The ZrN in the mixture lies 16 meV per atom below a measured form, which is in space group Fm-3m (COD 1538058).", "The relaxed crystal is itself among the listed phases, one from Alexandria."]}, "run_times": {"relaxation_and_ground_state": ["The learned potential PET-OMat, first guess at the structure, which DFT may not use (14 atoms): 10 s on 4 vCPUs (AMD EPYC).", "r²SCAN single point, 2 runs (14 atoms, spin-polarised): 18 s (48 k-points) and 97 s (450 k-points) on 4 vCPUs (Intel Xeon 6975P-C).", "r²SCAN relaxation (14 atoms, 192 k-points, spin-polarised, 7 steps): 1.9 min on 4 vCPUs (AMD EPYC).", "r²SCAN single point, 9 runs: from 11 s (14 atoms, 240 k-points, light settings) to 85 s (14 atoms, 480 k-points, spin-polarised) on 4 vCPUs, summing to 5.9 min.", "r²SCAN single point, 4 runs (28 atoms, spin-polarised, light settings): from 3 s to 4 s (both of those: 120 k-points) on one H100 GPU, summing to 15 s.", "r²SCAN single point, 9 runs (spin-polarised): from 8 s (14 atoms, 192 k-points, light settings) to 56 s (28 atoms, 240 k-points) on 16 vCPUs, summing to 4.7 min.", "r²SCAN relaxation (28 atoms, 108 k-points, spin-polarised, 5 steps): 53 s on 16 vCPUs (AMD EPYC).", "r²SCAN single point with band energies (28 atoms, 240 k-points, bands at 129 k-points, spin-polarised): 6 s on one H100 GPU.", "Together these used 2.1 vCPU-hours and 20 s of an H100."]}}